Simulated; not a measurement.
{"formula": "CsNiCl3", "space_group": "P6_3/mmc", "property": "band gap and magnetic moments under pressure", "method": {"name": "r²SCAN+U+rVV10 (U = 2.4 eV on Ni), from cells of slightly less and more volume with the shape and atoms relaxed, at 0 K", "program": "our DFT code", "known_error": "In our tests of r²SCAN on nine mostly stiff crystals without moments, the gap's dE/d ln V was on average 1.0 eV from the measured one and its dE/dP 7 meV per GPa, though a soft crystal's error per GPa can be many times that, and those tests say nothing of a magnet's slopes."}, "notes": ["The remaining notes are on the crystal's structure and ground state.", "In our tests on five chlorides and bromides, the gap in r²SCAN with a U was up to 1.5 eV too narrow.", "r²SCAN+U+rVV10 can choose the wrong magnetic order, or give one to a crystal that really has none."], "caution": "Some of these results are doubtful; see the notes after them.", "structure": {"cell": {"a": 7.114, "c": 5.914}, "sites": [["Cs", "2c", "1/3", "2/3", 0.25], ["Ni", "2a", 0, 0, 0], ["Cl", "6h", 0.845, 0.69, 0.25]], "relaxed_in": "r²SCAN+U+rVV10 (U = 2.4 eV on Ni)", "starting_structure": "a measured one from the Crystallography Open Database"}, "values": {"gap_slope_with_pressure_meV_per_GPa": -34.7, "gap_slope_with_log_volume_eV": 0.78, "least_direct_gap_slope_with_log_volume_eV": 0.68, "log_moment_slope_with_log_volume": 0.03, "hydrostatic_bulk_modulus_GPa": 22.4}, "measured": ["The measured bulk modulus is 22 ± 4 GPa, at 295 K, from the elastic constants (Mountfield and Rayne, Le Journal de Physique Colloques, 1981).", "Crystals usually soften as they warm, so a modulus that is measured at room temperature tends to lie below the true one at 0 K.", "Measured: bulk modulus 22 GPa (295 K, from ultrasonic elastic constants)."], "ground_state": {"method": "r²SCAN+U+rVV10", "program": "our DFT code", "energy_above_hull_meV_per_atom": 0, "band_gap_eV": 3.41, "magnetic_order": "antiferromagnetic"}, "repeats": [{"of": "a calculation under pressure", "report": ["This is VASP's calculation of the response to pressure, in r²SCAN+U+rVV10, after the crystal was relaxed again.", "Under pressure: with 2% less and more volume (steps of 0.02 in ln V), and the shape and atoms relaxed, in the same magnetic order, the pressure changes by +0.49 and −0.42 GPa, which is a bulk modulus of 22.7 GPa.", "The r²SCAN+U+rVV10 gap changes by −16 meV when squeezed and by +17 meV when stretched, so dE/d ln V is 0.82 eV and dE/dP is −36.2 meV per GPa.", "The least direct gap changes by −14 meV when squeezed and by +14 meV when stretched, so its dE/d ln V is 0.72 eV and its dE/dP is −31.5 meV per GPa.", "The integral of the spin density's size, which is 0.40 μB per atom, changes by −0.05% when squeezed and by +0.05% when stretched, so d ln m/d ln V is 0.02.", "To allow for noise, this repeat takes a kink 1.5 times as large as a first run would. It may leave a strained cell's shape less fully relaxed, and doesn't refine its search for the band edges."], "run_times": {"this_calculation": ["The learned potential PET-OMat, finite-difference Hessian to precondition DFT's relaxation, 4 runs (20 atoms): 8 to 10 s each on 4 vCPUs (AMD EPYC), summing to 35 s."]}}], "notes_on_the_results": {"notes": ["With 2% less and more volume (steps of 0.02 in ln V), and the shape and atoms relaxed, in the same magnetic order, the pressure changes by +0.47 and −0.42 GPa, which is a bulk modulus of 22.4 GPa. Each 1% of volume changes a by 0.38% and c by 0.23%.", "The r²SCAN+U+rVV10 gap changes by −16 meV when squeezed and by +15 meV when stretched, so dE/d ln V is 0.78 eV and dE/dP is −34.7 meV per GPa.", "The least direct gap changes by −14 meV when squeezed and by +13 meV when stretched, so its dE/d ln V is 0.68 eV and its dE/dP is −30.5 meV per GPa.", "The integral of the spin density's size, which is 0.40 μB per atom, changes by −0.06% when squeezed and by +0.06% when stretched, so d ln m/d ln V is 0.03.", "A slope of under 1 eV in the volume is within the method's error, so even its sign is unsure."]}, "run_times": {"this_property": ["Our DFT code, r²SCAN+U+rVV10 relaxation in a fixed cell, 6 runs (20 atoms, 80 k-points, spin-polarised): from 27 s (1 step) to 36 s (4 steps) on 16 vCPUs (AMD EPYC), summing to 3.2 min.", "Our DFT code, r²SCAN+U+rVV10 single point with band energies, 3 runs (20 atoms, 80 k-points, bands at 25 k-points, spin-polarised): 20 to 25 s each on 16 vCPUs (AMD EPYC), summing to 69 s.", "Together these used 70 vCPU-minutes."]}}